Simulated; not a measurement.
{"what": "Modifying a surface, as before an etch: added I, on bare Si(100), with buckled dimers (p(2×2))", "coverage": "2 I atoms in the cell, which is 1.7 per nm², or 1/4 for each (1×1) cell of the unreconstructed face", "series": "The coverage changes, through 2, 4, 6, 8, 10, 12 and 16 in the cell.", "method": "Plane-wave PAW DFT in our DFT code, with a smooth cutoff centred on 570 eV, a Γ-centred 3×3 mesh, a dipole correction, and Gaussian smearing of 0.02 eV, extrapolated to zero. Slabs and gases were relaxed in r²SCAN+rVV10. RPBE, rev-vdW-DF2 and HSE06 are single points on the r²SCAN+rVV10 structures and lattice, and of those only rev-vdW-DF2 has dispersion. The cell keeps the untreated lattice, so a modified layer can be strained. Energies have no zero-point, thermal or spin–orbit terms, and none is a barrier. Each slab's energy had a search for lower electronic states, spin-polarised ones included (a lighter one in HSE06). Each gas is the lowest of a few shapes, in each functional's own lowest spin, which needn't be the measured ground state.", "starting_surface": "H₁₆Si₅₆, over 118.2 Å². The slab was cut from the bulk crystal, with 7 atomic layers and an H-capped back. The lowest 2 layers and their H are held. The p(2×2) buckling stands in for the real face's closely related c(4×2).", "search": "Basin hopping with short anneals, on the learned potentials PET-MAD-XS and PET-MAD-S (1.6), which have no spin, tried 4,280 structures, with the added atoms on the surface, in its bonds and beneath it. The lowest structures on like materials and with other added elements were also tried here, first on a learned potential. The surface's own atoms could move, but none was added or lost. A structure didn't count if a molecule had come off, if two like added atoms had bonded, if one lay among the held atoms, or if it stood over 6 Å above the starting top. DFT calculated 8 of them and relaxed 5, with PET-MAD-S choosing the optimiser's steps. The lowest in this cell needn't be the real surface's form, nor one that it can reach.", "known_errors": "This kind's check against measurements passed for structures, and missed for energies and levels. In r²SCAN+rVV10, 25 bond lengths of adatoms on metals, Si and Ge were off by a mean 1.3% (0.03 Å), and the commonest site was right in all 30 layers, though for I on Ni(100) the lowest structure was a rebuilt one, and not the measured overlayer. It overbound H, O, Cl and I on metals by a mean 12% of the bond to the free atom (0.41 eV in 14 cases, against a mark of 8%), and by 28% in the four with a halogen. On those 14, rev-vdW-DF2 erred by 12% and RPBE by 5%. They take the lowest calculated coverage, which can be below the measured one. In r²SCAN+rVV10, eight changes of a work function, ionisation energy or electron affinity were off by a mean 38% (0.51 eV, against a mark of 25%), and 11 of 12 measured signs were right. The largest error was 87% (2.6 eV), for O on diamond, where the search found a rebuilt layer that the real surface needn't have. No binding energy was checked on a semiconductor. Against nine measured enthalpies of reactions among main-group gases, the bare electronic energies were off by a mean 2% (0.16 eV) in r²SCAN+rVV10, 8% in RPBE, 5% in rev-vdW-DF2 and 2% in HSE06. Against four of tungsten's fluorides, which also lack spin–orbit coupling, r²SCAN+rVV10 overbound by a mean 7% (0.9 eV). Removal energies haven't been checked against measurements, and aren't etch rates. They can jump by several eV between coverages, with how well the hole heals. Of about 1,600 whose remaining atoms another calculation also reached, a fifth were over 10% lower with the rest in its lowest known form. RPBE's removal energies can be far below the others'. In one test each on Si, TiN and HfO₂, relaxing the slabs in RPBE at its own volume raised them by 1, 5 and 19% (up to 0.65 eV), which closed under a fifth of that difference. A second search, twice as hard and from another seed, ended over 0.05 eV a cell above or below the first in 3 of 78 plain overlayers, and in 33 of 76 rebuilt layers. Those 33 differed by a median 3% of the mean reaction energy (0.04 eV), and four by over 10%. On the same structures and one k-point, VASP differed from our DFT code by a mean 0.7% in both 173 reaction energies (0.01 eV) and 100 removal energies (0.03 eV).", "lowest_structure_in_r²SCAN+rVV10": "The added atoms lie on the surface, and break none of its back bonds.", "reaction_energies_eV (negative is downhill)": [{"reaction": "1/2 I₂(g) → I(surface)", "mean_from_the_starting_surface": {"r²SCAN+rVV10": -2.03, "RPBE": -1.55, "rev-vdW-DF2": -1.86, "HSE06": -1.84}, "methods_on_its_sign": "they agree"}, {"reaction": "I(g) → I(surface)", "mean_from_the_starting_surface": {"r²SCAN+rVV10": -3.08, "RPBE": -2.54, "rev-vdW-DF2": -2.98, "HSE06": -2.88}, "methods_on_its_sign": "they agree"}, {"reaction": "HI(g) → I(surface) + 1/2 H₂(g)", "mean_from_the_starting_surface": {"r²SCAN+rVV10": -1.99, "RPBE": -1.51, "rev-vdW-DF2": -1.85, "HSE06": -1.76}, "methods_on_its_sign": "they agree"}], "taking_off_an_atom": {"about": "The energy to take one atom of the surface into the gas, alone or with ligands from within 5 Å. PET-MAD-S ranked up to 12 unlike atoms that have enough within that reach, mostly with only their own and the nearest others, and DFT relaxed what the easiest of those left behind. That had no further search, so each value is an upper bound on its reaction's energy in this cell. A lone atom was taken from a modified site. Bonds and moves are net changes, since a like atom can drop into the hole. Only these products were tried.", "from_this_surface": [{"leaves_as": "SiI(g)", "its_unpaired_electrons_in_r²SCAN+rVV10": 1, "energy_eV": {"r²SCAN+rVV10": 5.85, "RPBE": 4.88, "rev-vdW-DF2": 5.35, "HSE06": 5.75}, "methods_on_the_sign": "they agree", "bonds_cut": {"Si–Si": 3}, "net_bonds_gained_by_the_rest": {"Si–I": 1}, "its_ligands": "It had 1 of its 1 ligand already.", "atoms_tried": 7, "largest_move_of_the_rest_Å": 2.32}, {"leaves_as": "SiI₂(g)", "its_unpaired_electrons_in_r²SCAN+rVV10": 0, "energy_eV": {"r²SCAN+rVV10": 5.72, "RPBE": 4.34, "rev-vdW-DF2": 5.06, "HSE06": 5.44}, "methods_on_the_sign": "they agree", "bonds_cut": {"Si–Si": 3, "Si–I": 1}, "its_ligands": "It had 1 of its 2 ligands, and took 1 from other atoms.", "atoms_tried": 2, "largest_move_of_the_rest_Å": 0.85}], "from_the_starting_surface": [{"leaves_as": "Si(g)", "its_unpaired_electrons_in_r²SCAN+rVV10": 2, "energy_eV": {"r²SCAN+rVV10": 6.2, "RPBE": 5.56, "rev-vdW-DF2": 5.83, "HSE06": 6.2}, "methods_on_the_sign": "they agree", "bonds_cut": {"Si–Si": 3}, "atoms_tried": 4, "largest_move_of_the_rest_Å": 0.83}]}, "the_modified_layer": {"about": "All in r²SCAN+rVV10, as means over each group. For the surface's own atoms, two numbers are the values before and after the modification. Bonds are judged by distance. A back bond joins two of the starting surface's atoms, other than H and terminal groups, and counts as broken once it's 25% longer or another atom has gone into it. ICOHP (more negative for a stronger covalent bond, and not a bond energy) and the bond order ICOBI come from our DFT code's own, still provisional projection, and compare only between bonds of the same elements. Bader's charges are left out where their basins are in doubt. Löwdin's depend on the projection, and show only trends.", "added_atoms": [{"atoms": "2 I, bonded to 1 Si", "height_over_those_Å": 2.27, "Bader_charge_e": -0.55, "Löwdin_charge_e": -0.08, "I–Si": {"length_Å": 2.465, "ICOHP_eV": -5.44, "ICOBI": 0.95}}], "lowest_and_highest_added_atom_over_the_starting_top_Å": [1.95, 1.97], "mean_distance_to_the_nearest_like_added_atom_Å": {"I": 4.35}, "the_surface's_atoms": [{"atoms": "2 Si, bonded to 1 I of the added atoms", "rise_Å": 0.06, "Bader_charge_e": [-0.02, 0.44], "change_of_Löwdin_charge_e": 0.12, "back_bonds_an_atom": {"before": 3.0, "kept": 3.0}, "kept_back_bonds": {"to": "Si", "length_Å": [2.352, 2.378], "ICOHP_eV": [-5.59, -5.22], "ICOBI": [1.001, 0.879]}}], "broken_back_bonds_in_the_cell": 0}, "levels_eV": {"about": "The edges are the highest filled and lowest empty levels on the mesh, from the vacuum over the top face. The whole slab's are often states of its untreated back, so the upper half's take only levels with a third or more of their weight above about the starting slab's middle, and can jump by 1 eV or more as a level crosses that share. They are a thin slab's, which may be surface states, and aren't the bulk's ionisation energy or electron affinity.", "edges": {"r²SCAN+rVV10": {"before": {"whole_slab": [-5.34, -4.99], "upper_half": [-5.34, -4.99]}, "after": {"whole_slab": [-5.47, -4.92], "upper_half": [-5.47, -4.92]}}, "HSE06": {"before": {"whole_slab": [-5.5, -4.79], "upper_half": [-5.5, -4.79]}, "after": {"whole_slab": [-5.67, -4.76], "upper_half": [-5.67, -4.76]}}}, "rise_of_the_vacuum_level_over_the_held_atoms'_potential": {"r²SCAN+rVV10": 0.11, "RPBE": 0.12, "rev-vdW-DF2": 0.12, "HSE06": 0.15}}, "other_structures": {"others_that_r²SCAN+rVV10_relaxed_to_within_0.01_to_0.2_eV_a_cell": 0}, "structure": {"about": "Relaxed in r²SCAN+rVV10, in Cartesian Å, and without its 48 deepest atoms.", "cell": [[10.872, 0.0, 0.0], [0.0, 10.872, 0.0], [0.0, 0.0, 29.0]], "added": ["I 8.34 5.25 13.19", "I 5.27 8.32 13.18"], "others": ["Si 0.45 2.27 11.24", "Si 5.04 3.15 11.20", "Si 10.44 8.55 11.20", "Si 5.98 7.60 10.93", "Si 7.70 5.89 10.90", "Si 2.03 0.69 10.51", "Si 3.43 4.68 10.51", "Si 8.91 10.16 10.51", "Si 9.67 1.37 9.79", "Si 1.35 3.92 9.79", "Si 4.08 1.51 9.77", "Si 1.21 9.51 9.77", "Si 6.67 4.11 9.75", "Si 9.48 6.92 9.75", "Si 6.85 9.42 9.70", "Si 4.17 6.74 9.70", "Si 0.00 5.43 8.52", "Si 8.15 2.71 8.52", "Si 5.43 0.02 8.49", "Si 2.70 8.16 8.49", "Si 2.72 2.72 8.25", "Si 0.00 0.00 8.24", "Si 5.47 5.42 8.21", "Si 8.17 8.12 8.21"]}, "beyond_DFT": {"method": "The RPA is exact exchange and the random-phase approximation's correlation on PBEsol's orbitals, in our DFT code, as single points without spin on the r²SCAN+rVV10 structures, and rSE adds renormalised single excitations. The slabs have one shifted k-point, or 2×2 where that needed a large correction, and 10 Å or more of vacuum, and the response a cutoff of 200 eV, with our DFT code's own corrections for the mesh and that cutoff. A 2×2 mesh moved three such energies by at most 2%, and six with large corrections by 1 to 22% (about 0.02 eV at most). 400 eV moved three on Si(100) by about 1%. These values haven't been checked against measurements.", "k_mesh": "1×1", "reaction": "1/2 I₂(g) → I(surface)", "mean_from_the_starting_surface_eV": {"RPA": -1.91, "RPA+rSE": -1.95}}, "run_times": ["r²SCAN+rVV10 relaxation of the starting surface in our DFT code, with other functionals' single points (72 atoms): 426 s on 16 vCPUs (AMD EPYC).", "r²SCAN+rVV10 relaxations of a gas in our DFT code, with other functionals' single points, 7 runs (1 to 3 atoms): 29 to 745 s each on 8 vCPUs (AMD EPYC).", "r²SCAN+rVV10 relaxations with the treatment undone, in our DFT code (72 atoms): 481 s on 16 vCPUs (AMD EPYC 9755).", "r²SCAN+rVV10 relaxations of the surfaces that products leave behind, in our DFT code, with other functionals' single points, 2 runs (71 atoms): 1,084 to 5,412 s each on 16 vCPUs (AMD EPYC, Intel Xeon).", "HSE06 single points in our DFT code, from r²SCAN+rVV10's states (71 atoms): 52 s on one H200.", "basin hopping on the learned potentials PET-MAD-XS and PET-MAD-S (1.6), 2 runs (74 atoms): 611 to 825 s each on 16 vCPUs (Intel Xeon).", "r²SCAN+rVV10 relaxations of a coverage's candidates in our DFT code, with other functionals' single points (74 atoms): 1,432 s on 16 vCPUs (AMD EPYC).", "relaxations with a learned potential, and not DFT, 2 runs (74 atoms): 1 s each on one shared H100.", "HSE06 single points in our DFT code, from r²SCAN+rVV10's states (71 atoms): 67 s on one H100.", "a look for atoms to remove, on the learned potential PET-MAD-S (1.6): 28 s on 16 vCPUs (AMD EPYC).", "the RPA on PBEsol's orbitals, in our DFT code, 2 runs (2 to 74 atoms): 19 to 35 s each on one H100.", "the RPA on PBEsol's orbitals, in our DFT code (72 atoms): 31 s on one H200."]}